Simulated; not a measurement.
{"formula": "TmTe", "space_group": "Fm-3m", "property": "the optical frequencies, with the atoms that move in each", "method": {"name": "lattice dynamics at Γ, starting from the crystal as relaxed in PBEsol+U (U = 5 eV on Tm)", "program": "our DFT code", "run_in": "PBEsol+U", "as_run": ["Our DFT code calculated the vibrations at Γ by perturbation theory in PBEsol+U, for the relaxed crystal, in its magnetic order."], "in_general": "The harmonic frequencies at the zone centre of the primitive cell are calculated in the ground state's own method and magnetic order, for a metal or an insulator. They leave out the longitudinal shift, anharmonicity and the rest of the zone, so they can't show that a crystal is stable. Against 15 or more crystals' measurements, r²SCAN's and HSE06's highest frequency was typically 2 or 3% off, more if soft. Our DFT code gives the force constants, or VASP the forces on displaced atoms, from which our own scripts take them. The scripts impose the crystal's symmetry and the acoustic sum rule, and find the modes.", "caveats": ["Its ground states have the 4f electrons of Tm in the valence, without multiplets, so a moment is a spin moment alone. The real Tm²⁺ ion also has a larger orbital moment."]}, "values": {"lowest_optical_vibration_at_Γ_in_cm⁻¹": 111, "highest_vibration_at_Γ_without_the_longitudinal_shift_in_cm⁻¹": 111}, "structure": {"cell": {"a": 6.272}, "sites": [["Tm", "4a", 0, 0, 0], ["Te", "4b", 0.5, 0.5, 0.5]], "relaxed_in": "PBEsol+U (U = 5 eV on Tm)", "starting_structure": "a measured one from the Crystallography Open Database"}, "notes_on_the_results": {"notes": ["Our DFT code calculated the vibrations at Γ by perturbation theory in PBEsol+U, for the relaxed crystal, in its magnetic order.", "Optical vibrations at Γ in cm⁻¹: 111 (×3). Its kinetic energy is 57% Te and 43% Tm. In a polar crystal these are the transverse frequencies.", "Each element's frequency in cm⁻¹, if one of its atoms moved in every primitive cell, all in step, with the other atoms held, as a root mean square over sites and directions: Tm 73 and Te 84. The root mean square of all the frequencies at Γ, with the three acoustic ones as zero, is 79 cm⁻¹."]}, "run_times": {"this_calculation": ["Our DFT code, PBEsol+U DFPT Γ-point phonons with their ground state (2 atoms, 9×9×9 k-mesh, spin-polarised): 11 s on 4 vCPUs (AMD EPYC)."]}}